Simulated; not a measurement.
{"formula": "SrO2", "space_group": "Immm", "property": "band gap", "method": {"name": "HSE06, without phonons or spin–orbit coupling, but for the values that name the coupling", "program": "dft"}, "notes": ["HSE06's band edges were sought on its k-mesh, at points where the ground state's bands lie at or near their edges, and where its own levels pointed to a narrower gap. So a place that symmetry doesn't fix is usually taken from those bands, and is only rough.", "Coordinates of k are in the reciprocal axes of the conventional cell."], "caution": "The crystal's structure or ground state is in some doubt; see the notes after the results.", "values": {"band_gap_eV": 4.21, "gap_type": "indirect", "valence_top_at": "zone-boundary point k = (0.5, 0, 0.5)", "conduction_bottom_at": "near k = (0, 0.51, 0)", "least_direct_gap_eV": 4.35, "least_direct_gap_at": "near k = (0, 0.53, 0)", "band_gap_with_spin_orbit_eV": 4.21}, "structure": {"cell": {"a": 4.235, "b": 4.402, "c": 4.895}, "sites": [["Sr", "2a", 0, 0, 0], ["O", "4h", 0, 0.17, 0.5]], "relaxed_in": "r²SCAN", "starting_structure": "a calculated one from the Alexandria database"}, "ground_state": {"method": "r²SCAN", "program": "dft", "energy_above_hull_meV_per_atom": 23, "band_gap_eV": 2.7, "magnetic_order": "none"}, "notes_on_the_results": {"notes": ["Spin–orbit coupling doesn't change the gap in r²SCAN on this structure, and so is taken not to change HSE06's.", "The remaining notes are on the crystal's structure and ground state.", "The crystal lies 23 meV per atom above another structure of this formula, one from OQMD in space group C2/c.", "Another structure of this formula, a measured one (COD 1010114) in space group I4/mmm, lies 13 meV per atom below the crystal."], "on_the_method": {"known_error": "In our tests on crystals other than halides to which it gave 4 to 6 eV, HSE06 missed 14 measured band gaps by 0.4 eV on average, nearly always too narrow, and 28 edges of absorption by as much, either way."}}, "run_times": {"this_property": ["HSE06 single point with band energies (3 atoms, 6×6×6 k-mesh, bands at 4 k-points): 8 s on 16 vCPUs (AMD EPYC).", "r²SCAN+SOC single point with band energies (3 atoms, 192 k-points, with a search for the band edges over many further k-points): 9 s on 4 vCPUs (AMD EPYC).", "Together these used 2.7 vCPU-minutes.", "Of these, the runs added for a study of the band edges with spin–orbit coupling (methods run: r²SCAN+SOC) used 36 vCPU-seconds.", "A calculation may also rest on runs that weren't added for it."]}}